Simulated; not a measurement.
{"formula": "AuIn8Bi2", "space_group": "C2/m", "property": "electric field gradients and quadrupole couplings", "method": {"name": "r²SCAN", "program": "dft", "known_error": "These runs use's own PAW data, which differ from the ground state's."}, "notes": ["Spin–orbit coupling is left out, which can move the gradients at and beside Au, In and Bi. In our tests it moved some heavy elements' by next to nothing, and Bi's in Bi₂Se₃ by over half."], "caution": "Some of these results are doubtful; see the notes after them.", "structure": {"cell": {"a": 18.628, "b": 4.562, "c": 7.598, "beta": 101.95}, "sites": [["Au", "2a", 0, 0, 0], ["In", "4i", 0.1233, 0, 0.8466], ["In", "4i", 0.137, 0, 0.2767], ["In", "4i", 0.2855, 0, 0.8829], ["In", "4i", 0.4962, 0, 0.7627], ["Bi", "4i", 0.3641, 0, 0.4277]], "relaxed_in": "r²SCAN", "starting_structure": "a calculated one from the Alexandria database"}, "values": {"sites": {"Au": {"Vzz_1e21_V_per_m2": -5.36, "asymmetry": 0.84, "isotope": "197Au", "quadrupole_coupling_size_MHz": 70.9, "highest_NQR_line_MHz": 39.4}, "In1": {"Vzz_1e21_V_per_m2": -10.4, "asymmetry": 0.32, "isotope": "115In", "quadrupole_coupling_size_MHz": 193, "highest_NQR_line_MHz": 32.0}, "In2": {"Vzz_1e21_V_per_m2": 3.13, "asymmetry": 0.3, "isotope": "115In", "quadrupole_coupling_size_MHz": 58.5, "highest_NQR_line_MHz": 9.68}, "In3": {"Vzz_1e21_V_per_m2": 10.5, "asymmetry": 0.2, "isotope": "115In", "quadrupole_coupling_size_MHz": 196, "highest_NQR_line_MHz": 32.6}, "In4": {"Vzz_1e21_V_per_m2": 3.5, "asymmetry": 0.8, "isotope": "115In", "quadrupole_coupling_size_MHz": 65.4, "highest_NQR_line_MHz": 10.3}, "Bi": {"Vzz_1e21_V_per_m2": 21.9, "asymmetry": 0.34, "Vzz_axis": "along c", "isotope": "209Bi", "quadrupole_coupling_size_MHz": 223, "highest_NQR_line_MHz": 36.9}}}, "ground_state": {"method": "r²SCAN", "program": "dft", "energy_above_hull_meV_per_atom": null, "magnetic_order": "none"}, "notes_on_the_results": {"notes": ["The gradients are for atoms at rest. Vzz is the tensor's principal value of largest size. A coupling is the size of eQVzz/h, for the isotope's tabulated quadrupole moment Q (Stone, IAEA, INDC(NDS)-0833, 2021, and for Bi arXiv:2503.19488). A site's number counts its element's sites in the structure's order.", "By Löwdin's projections in the DFT code, Bi's p orbital along the axis of Vzz holds 0.96 electrons, and the two across it 1.08 each on average. These counts move charge from anions to cations, so they compare only between sites with like neighbours, and to about 0.03 electron. In our tests an imbalance of under 0.2 electron followed the gradient poorly.", "The gradient at Au is less sure than the known error says. Those of linear gold(I) were 11 to 38% too small, and those of square-planar gold(III) up to 1.9 mm/s off, most of all where the measured one is near zero.", "At Au, In1, In2, In3 and In4, a coarser mesh of k-points may change the gradient by up to a quarter, or by 0.04 × 10²¹ V/m² where it is small.", "Where the asymmetry is near 1, Vzz's sign and axis say little.", "The remaining notes are on the crystal's structure and ground state.", "Started from a learned potential's guess instead, DFT relaxes the crystal into another form, with space group Immm and 28.10 Å³ per atom, which is 4 meV per atom lower."]}, "run_times": {"this_property": ["r²SCAN single point with electric field gradients (11 atoms, 588 k-points): 81 s on 4 vCPUs (Intel Xeon).", "r²SCAN single point with electric field gradients on a coarser k-mesh as a check (11 atoms, 336 k-points): 2.0 min on 4 vCPUs (Intel Xeon).", "r²SCAN single point (11 atoms, 336 k-points): 18 s on 16 vCPUs (AMD EPYC).", "Together these used 18 vCPU-minutes."]}}